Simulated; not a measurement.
{"formula": "ScRhZn4", "space_group": "F-43m", "property": "refractive index and optical absorption", "method": {"name": "r²SCAN by independent particles, moved to HSE06's gap, without excitons, local fields, phonons or spin–orbit coupling", "program": "dft", "known_error": "In our tests on 54 crystals with direct gaps over 1.2 eV, it missed the refractive index measured below the gap by 3% on average, while Abbe numbers were about a quarter too high, and absorption near the edge was often only half the measured."}, "notes": ["The onsets share the error of HSE06's gap. In our tests on 13 compounds of Ru, Rh or Os without moments, to which it gave under 2.3 eV, HSE06's gap was always wider than the measured one, by 0.35 eV on average.", "The remaining notes are on the crystal's structure and ground state.", "In an intermetallic compound, boride, carbide or silicide of a transition metal, the gap in r²SCAN can be too wide as well as too narrow."], "caution": "Some of these results are doubtful; see the notes after them.", "values": {"refractive_index_at_long_wavelengths": 5.02, "electronic_permittivity": 25.2, "refractive_index_at_589_nm": 5.98, "abbe_number": null, "onset_of_direct_absorption_at_1_per_μm_eV": 0.91, "onset_above_band_gap_eV": 0.36, "onset_of_direct_absorption_at_10_per_μm_eV": 1.23, "direct_absorption_at_589_nm_per_μm": 83, "efficiency_of_an_ideal_solar_cell_0.5_μm_thick_by_direct_absorption_percent": 13.2}, "structure": {"cell": {"a": 7.007}, "sites": [["Sc", "4a", 0, 0, 0], ["Rh", "4c", 0.25, 0.25, 0.25], ["Zn", "16e", 0.6243, 0.6243, 0.6243]], "relaxed_in": "r²SCAN", "starting_structure": "a calculated one from the Alexandria database"}, "ground_state": {"method": "r²SCAN", "program": "dft", "energy_above_hull_meV_per_atom": 0, "magnetic_order": "none"}, "notes_on_the_results": {"notes": ["Every transition is moved up by 0.21 eV, which makes the least direct gap 0.87 eV, as in HSE06. The band gap in HSE06 is 0.55 eV, and without phonons nothing is absorbed between the two.", "The transition across r²SCAN's least direct gap, at W, is weak: its Kane energy 2|p|²/m is 0.61 eV, as a mean over polarisations. The first transition at that point whose mean Kane energy is 1 eV or more lies 0.16 eV higher.", "Up to 8 eV, the mean ε₂, smoothed, has peaks of 44 at 2.2 eV, 29 at 3.5 eV, 9.1 at 4.9 eV and 9.5 at 5.8 eV.", "Light of 589 nm lies above the direct gap, so the index there is the real part of a complex one, which we haven't tested and which can change fast with the wavelength. The index doesn't rise from 656 nm to 486, where it is 6.63 and 3.24, so it has no Abbe number.", "Sunlight (AM1.5G) offers 64.8 mA/cm² above the band gap of 0.55 eV, of which a film 500 nm thick on a mirror, with no reflection at its front, absorbs 51.1 by direct transitions. With only the radiative loss of a perfect absorber with that gap, a film's efficiency would be 13.2%."]}, "run_times": {"this_property": ["HSE06 single point with band energies (6 atoms, 6×6×6 k-mesh, bands at 2 k-points): 24 s on 16 vCPUs (AMD EPYC).", "r²SCAN single point with independent-particle optics, 2 runs (6 atoms, 7×7×7 k-mesh): 10 s (1 k-point for the optics, 19 empty bands) and 40 s (30 empty bands) on 4 vCPUs (AMD EPYC).", "Together these used 9.7 vCPU-minutes."]}}